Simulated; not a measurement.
{"subject": "Segregation of Cu in place of Ta to the (10-12) twin boundary of TaN (WC type)", "series": ["Guests in place of Ta at the (10-12) twin boundary of TaN (WC type), in which the guest changes", "Cu in place of Ta at the grain boundaries of TaN (WC type), in which the boundary changes"], "method": "Plane-wave PAW r²SCAN, at a cutoff of 510 eV, with no spin–orbit coupling, zero-point energy or entropy. The periodic cell has 176 sites and one guest for every 0.69 nm² of the boundary, 8.3 Å from its images. Its size is fixed, and its second boundary, whose atoms are held, is 14.3 Å away. The learned potential PET-MAD proposed forms at the boundary from 42 starts. r²SCAN relaxed 5 of those forms, mostly the likeliest to be lowest. The perfect crystal, in a cell of 128 sites, was searched likewise. Throughout, the perfect crystal included, the guest replaces one Ta atom. It may prefer another sort of site, which isn't compared here. A guest beside a vacancy wasn't tried, and a large one may lie lower there. Relaxations ran to 0.015 eV/Å, looser than the program's default, on 5 k-points with a Gaussian smearing of 0.25 eV. Each energy is a single point on 29 k-points, at a smearing of 0.15 eV, with a search for lower electronic states, extrapolated to no smearing. In those the program solves a few k-points and interpolates to the rest, which isn't its default, and the search's trials take a coarser mesh. The other cells' meshes are about as dense. The other methods are such single points on r²SCAN's lowest structures, scaled to their own volume of TaN: PBEsol (480 eV, lengths × 0.9954) and RPBE (480 eV, lengths × 1.0098). Neighbours are an element's atoms up to 1.25 times as far as its nearest. A segregation energy is a form's energy less that of the guest's lowest form in the perfect crystal, so a negative one means that the boundary binds it. Whether the guest would dissolve or precipitate isn't tested.", "known_errors": "In our tests on 6 cases in conducting compounds, twice the area moved the lowest segregation energy by 0.03 eV on average (3% of the mean size, and at most 0.05 eV), and the change in the work of separation by 0.02 eV on average (2% of the mean size, and at most 0.03 eV). Harder searches on other potentials found a form over 0.05 eV lower, in the bulk or at the boundary, in 1 of 20 random cases, and on the faces in 1 of 20. The wider cells were of NiAl, RuAl and TiN, the searches were in those, ZrN and TaN, and neither had a silicide or an antisite.", "lab_check": "Too few measurements could be compared to pass or fail our segregation energies in conducting compounds. Against the only one, a loosely measured free energy in NiAl, r²SCAN bound the guest too strongly, by 438% of the measured size.", "clean_boundary": {"method": "r²SCAN", "crystal": "WC type", "disorientation_deg": 82.25, "energy_J_m2": 1.331, "excess_volume_A": 0.49, "work_of_separation_J_m2": 5.27, "roomiest_hole_radius_A": 2.19, "roomiest_hole_radius_in_the_bulk_A": 1.84, "repeat_in_coincidence_cells": 1, "found_by": "A search of 13,492 trials on interatomic potentials, ranked by the learned PET-MAD, varied the grains' slide, the boundary's number of atoms and its repeat, at the crystal's composition. r²SCAN relaxed the lowest candidates, and this is the lowest of those that ended soundly, or the simplest that ties with it."}, "in_the_perfect_crystal": [{"form": "in place of Ta", "r²SCAN": {"site_without_the_guest": {"neighbours": "6 N at a mean 2.23 Å and 8 Ta at a mean 2.92 Å", "Voronoi_volume_A3": 10.8}, "guest_to_neighbours_A": {"N": [2.33, 2.33, 2.33, 2.33, 2.33, 2.33], "Ta": [2.81, 2.81, 2.91, 2.91, 2.91, 2.91, 2.91, 2.91]}, "guest_Voronoi_volume_A3": 11.8, "largest_move_of_the_host_A": 0.1, "guest_Bader_charge_e": 0.48}}], "at_the_boundary": [{"form": "in place of Ta, 0.7 Å from the plane (the roomiest site)", "such_places_per_nm2": 5.82, "r²SCAN": {"site_without_the_guest": {"neighbours": "5 N at a mean 2.22 Å and 9 Ta at a mean 3.06 Å", "Voronoi_volume_A3": 13.3}, "guest_off_that_site_A": 0.65, "guest_to_neighbours_A": {"N": [2.32, 2.32, 2.68, 2.68], "Ta": [2.8, 2.82, 2.82, 2.87, 2.88, 2.89, 2.9, 3.29, 3.44]}, "guest_Voronoi_volume_A3": 14.9, "largest_move_of_the_host_A": 0.15, "guest_Bader_charge_e": -0.13, "segregation_energy_eV": -1.9}}, {"form": "in place of Ta, on the plane", "such_places_per_nm2": 5.82, "r²SCAN": {"site_without_the_guest": {"neighbours": "5 N at a mean 2.17 Å", "Voronoi_volume_A3": 12.5}, "guest_off_that_site_A": 0.83, "guest_to_neighbours_A": {"N": [2.13, 2.21, 2.21], "Ta": [2.65, 2.78, 2.78, 2.95, 2.95, 3.0, 3.0, 3.1]}, "guest_Voronoi_volume_A3": 14.1, "largest_move_of_the_host_A": 0.21, "guest_Bader_charge_e": 0.12, "segregation_energy_eV": -0.98}}, {"form": "in place of Ta, 1.1 Å from the plane", "such_places_per_nm2": 5.82, "r²SCAN": {"site_without_the_guest": {"neighbours": "5 N at a mean 2.22 Å", "Voronoi_volume_A3": 12.7}, "guest_off_that_site_A": 0.71, "guest_to_neighbours_A": {"N": [1.91, 1.95]}, "guest_Voronoi_volume_A3": 14.4, "largest_move_of_the_host_A": 0.14, "guest_Bader_charge_e": 0.21, "segregation_energy_eV": -0.39}}, {"form": "in place of Ta, 2.3 Å from the plane", "such_places_per_nm2": 5.82, "r²SCAN": {"site_without_the_guest": {"neighbours": "5 N at a mean 2.20 Å and 9 Ta at a mean 2.98 Å", "Voronoi_volume_A3": 12.2}, "guest_off_that_site_A": 0.53, "guest_to_neighbours_A": {"N": [2.12, 2.12, 2.4], "Ta": [2.68, 2.68, 2.78, 2.78, 2.94, 2.94, 3.23, 3.28, 3.28]}, "guest_Voronoi_volume_A3": 13.4, "largest_move_of_the_host_A": 0.13, "guest_Bader_charge_e": 0.06, "segregation_energy_eV": -0.26}}, {"form": "in place of Ta, 3.1 Å from the plane (the tightest site)", "such_places_per_nm2": 5.82, "r²SCAN": {"site_without_the_guest": {"neighbours": "6 N at a mean 2.20 Å and 8 Ta at a mean 2.96 Å", "Voronoi_volume_A3": 10.6}, "guest_to_neighbours_A": {"N": [2.04, 2.13, 2.13, 2.42], "Ta": [2.74, 2.83, 2.83, 2.93, 2.93, 3.01, 3.21, 3.21]}, "guest_Voronoi_volume_A3": 11.6, "largest_move_of_the_host_A": 0.12, "guest_Bader_charge_e": 0.56, "segregation_energy_eV": -0.11}}], "lowest_form": {"segregation_energy_eV": {"r²SCAN": -1.9, "PBEsol": -1.5, "RPBE": -1.71}, "agreement": "The methods agree on the sign. In r²SCAN, PBEsol and RPBE the boundary binds the guest. They span 0.40 eV, or 21% of the largest."}, "cohesion": {"method": "The cell is parted at the weakest cut that was found for the clean boundary (others may be as weak) by 13 Å of vacuum, with a dipole correction, and relaxed. The change in the work of separation is the guest's energy on the faces less that in its lowest form at the boundary (Rice and Wang's measure), so a positive one strengthens it and a negative one embrittles it. This is ideal brittle parting, with no plasticity, and it matters only as far as the guest gathers there. r²SCAN relaxed 3 of the potential's forms on the faces.", "lab_check": "Too few measurements could be compared to pass or fail our changes to cohesion in conducting compounds. r²SCAN had the right sign for 0 of 2 guests that mechanical tests find to strengthen NiAl's boundaries, or for 2 of 2 with the guest left where the cut finds it. No other compound was checked.", "doubts": ["Some of these results are doubtful; see the notes after them."], "with_the_guest_in_its_lowest_form_on_or_just_under_either_face": {"form": "in place of Ta, in the outermost plane of a face that ends in Ta", "r²SCAN": {"site_without_the_guest": {"neighbours": "3 N at a mean 2.18 Å and 5 Ta at a mean 2.89 Å"}, "guest_to_neighbours_A": {"N": [2.18, 2.27, 2.28], "Ta": [2.68, 2.81, 2.82, 2.9, 2.92]}, "largest_move_of_the_host_A": 0.14, "guest_Bader_charge_e": -0.03, "change_in_work_function_eV": -0.16, "segregation_energy_eV": -3.18}, "change_in_work_of_separation_eV_per_guest": {"r²SCAN": -1.28, "PBEsol": -1.68, "RPBE": -1.29}, "at_this_coverage": {"r²SCAN": {"J_m2": -0.3, "percent_of_the_clean_work": -5.7}}, "agreement": "The methods agree on the sign. In r²SCAN, PBEsol and RPBE it lowers the work of separation of the boundary. They span 0.40 eV, or 24% of the largest."}, "with_the_guest_left_where_that_cut_finds_it": {"form": "in place of Ta, 0.4 Å beneath the outermost plane of a face that ends in N, though open to the vacuum", "r²SCAN": {"site_without_the_guest": {"neighbours": "5 N at a mean 2.11 Å"}, "guest_off_that_site_A": 0.47, "guest_to_neighbours_A": {"N": [2.0, 2.0, 2.07]}, "largest_move_of_the_host_A": 0.25, "guest_Bader_charge_e": 0.66, "change_in_work_function_eV": -0.17, "segregation_energy_eV": -1.05}, "change_in_work_of_separation_eV_per_guest": {"r²SCAN": 0.86, "PBEsol": 0.5, "RPBE": 0.77}, "at_this_coverage": {"r²SCAN": {"J_m2": 0.2, "percent_of_the_clean_work": 3.8}}, "agreement": "The methods agree on the sign. In r²SCAN, PBEsol and RPBE it raises the work of this parting, which isn't the easiest. They span 0.36 eV, or 42% of the largest."}, "notes_on_the_results": {"doubts": ["In r²SCAN, PBEsol and RPBE, on the faces, the cell without the guest is magnetic, and the guest can change its moments."]}}, "structure": {"about": "The lowest form at the boundary, relaxed in r²SCAN, in Å, from the guest outwards. The boundary is normal to z.", "cell": [[5.873, 5.847, 0.0], [-5.873, 5.847, 0.0], [0.0, 0.0, 28.58]], "atoms": "Cu 0.00 0.00 0.00; N -1.48 1.54 0.90; N 1.49 1.54 0.90; N -1.55 0.45 -2.14; N 1.55 0.45 -2.14; Ta 0.00 -2.65 0.88; Ta -1.49 -1.72 -1.66; Ta 1.49 -1.72 -1.66; Ta -2.80 0.59 -0.33; Ta 2.80 0.59 -0.33; Ta -1.51 0.17 2.46; Ta 1.51 0.17 2.46; N 0.00 2.77 -1.08; N 0.00 -3.10 -1.08; Ta 0.00 3.17 0.86; N -1.47 -1.96 2.28; N 1.47 -1.96 2.28; Ta 0.00 1.87 -2.88; N 0.00 -1.74 -3.37; N 0.00 1.52 3.50; Ta -2.93 -2.50 0.86; Ta 2.93 -2.50 0.87; N -2.92 2.73 -1.08; N 2.92 2.73 -1.08; Ta 0.00 -2.13 3.81; Ta -1.47 -0.31 -4.19; Ta 1.48 -0.31 -4.19; Ta -2.94 1.90 -2.95; Ta 2.94 1.90 -2.95; N -1.48 -4.34 0.82; N 1.48 -4.34 0.82; Ta -1.45 4.16 -1.65; Ta 1.45 4.16 -1.65; N -1.46 3.88 2.27; N 1.47 3.88 2.27; N -2.94 -1.75 -3.36; N 2.94 -1.75 -3.36; N -2.94 1.50 3.50; N 2.94 1.50 3.50; N -4.42 0.47 -2.08; N 4.42 0.47 -2.08; Ta 0.00 -3.94 -2.96; N -1.47 -0.70 4.68; N 1.47 -0.70 4.68; Ta -4.40 0.13 2.45; Ta 4.40 0.13 2.45; N -1.47 1.87 -4.60; N 1.47 1.87 -4.60; Ta -2.94 -2.15 3.82; Ta 2.94 -2.15 3.82; N 0.00 4.09 -3.36; Ta 0.00 -5.29 -0.35; Ta 0.00 3.70 3.82; Ta -1.47 1.47 5.06; Ta 1.47 1.47 5.06; N 0.00 -4.33 3.47; N 0.00 -0.34 -5.87; Ta 0.00 -2.52 -5.45; Ta -4.41 -0.32 -4.19; Ta 4.41 -0.32 -4.19; N -1.47 -3.97 -4.62; N 1.47 -3.97 -4.62; Ta 0.00 3.31 -5.43; Ta 0.00 -0.75 6.33; N -4.41 -0.71 4.67; N 4.41 -0.70 4.67; N -2.94 -0.34 -5.86; N 2.94 -0.34 -5.86; N 0.00 -2.93 5.91; N 0.00 2.92 5.92; Ta -2.94 -2.53 -5.45; Ta 2.94 -2.53 -5.45; Ta -1.46 -4.38 5.05; Ta 1.47 -4.38 5.05; Ta -1.47 1.10 -6.70; Ta 1.47 1.10 -6.70; Ta -2.94 -0.75 6.33; Ta 2.94 -0.75 6.33; N -2.94 2.92 5.91; N 2.94 2.92 5.91; N -1.47 0.70 7.17; N 1.47 0.70 7.17; N -1.47 -2.56 -7.12; N 1.47 -2.56 -7.12; N -1.46 3.28 -7.12; N 1.47 3.28 -7.12; Ta 0.00 -1.11 -7.96; N 0.00 5.50 -5.86; Ta -4.40 1.10 -6.71; Ta 4.41 1.10 -6.71; Ta 0.00 5.10 6.33; Ta -1.47 2.88 7.58; Ta 1.47 2.88 7.58; Ta -1.47 -2.96 7.58; Ta 1.47 -2.96 7.58; N -4.40 0.70 7.17; N 4.41 0.70 7.17; N 0.00 1.07 -8.38; Ta -2.94 -1.11 -7.95; Ta 2.94 -1.11 -7.95; N 0.00 -1.52 8.43; Ta 0.00 0.67 8.84; N -2.94 1.07 -8.37; N 2.94 1.07 -8.37; N -2.94 -1.52 8.43; N 2.94 -1.52 8.43; Ta 0.00 4.73 -7.95; Ta -2.94 0.67 8.84; Ta 2.94 0.67 8.84; N 0.00 4.33 8.43; N 0.00 -4.78 -8.38; Ta -1.47 2.52 -9.23; Ta 1.47 2.52 -9.23; N -1.47 -1.16 -9.61; N 1.47 -1.16 -9.61; Ta -1.47 -3.32 -9.23; Ta 1.47 -3.32 -9.23; N -1.47 2.12 9.68; N 1.47 2.12 9.68; Ta 0.00 -5.18 8.83; Ta -1.47 -1.54 10.10; Ta 1.47 -1.54 10.10; Ta 0.00 0.28 -10.47; N -1.47 -3.73 9.68; N 1.47 -3.73 9.68; N -4.40 -1.16 -9.61; N 4.41 -1.16 -9.61; Ta -2.94 0.28 -10.47; Ta 2.94 0.28 -10.47; N 0.00 -0.10 10.93; N 0.00 2.48 -10.79; Ta -1.47 4.30 10.10; Ta 1.47 4.30 10.10; N 0.00 -3.37 -10.79; N -2.94 -0.10 10.93; N 2.94 -0.10 10.93; N -2.94 2.48 -10.79; N 2.94 2.48 -10.79; Ta 0.00 2.09 11.34; Ta 0.00 -5.57 -10.47; Ta -2.94 2.09 11.34; Ta 2.94 2.09 11.34; Ta 0.00 -3.76 11.34; Ta -1.47 -2.00 -11.82; Ta 1.47 -2.00 -11.82; N -1.47 0.09 -12.00; N 1.47 0.09 -12.00; N 0.00 5.74 10.93; Ta -1.47 3.84 -11.82; Ta 1.47 3.84 -11.82; N -1.47 -2.32 12.22; N 1.47 -2.32 12.22; Ta -1.47 -0.15 12.63; Ta 1.47 -0.15 12.63; N -4.40 0.09 -12.00; N 4.41 0.09 -12.00; N -1.47 3.53 12.22; N 1.47 3.53 12.22; N 0.00 1.29 13.22; Ta -4.40 -0.15 12.63; Ta 4.41 -0.15 12.63; Ta 0.00 0.70 -13.41; N -2.94 1.29 13.22; N 2.94 1.29 13.22; N -1.47 2.45 -13.42; N 1.47 2.45 -13.42; Ta -2.94 0.70 -13.41; Ta 2.94 0.70 -13.41; N -1.47 -3.40 -13.42; N 1.47 -3.40 -13.42; N 0.00 -4.56 13.22; Ta 0.00 -2.42 13.95; Ta 0.00 -5.15 -13.41; Ta 0.00 3.43 13.95; Ta -2.94 -2.42 13.95; Ta 2.94 -2.42 13.95"}, "run_times": ["relaxations with the learned potential PET-MAD, which propose the guest's sites, 3 runs (128 to 176 atoms): 76 to 202 s each on 16 vCPUs (AMD EPYC, Intel Xeon).", "r²SCAN relaxation, 3 runs (128 to 176 atoms): 194 to 558 s each on 8 vCPUs (AMD EPYC, Intel Xeon).", "r²SCAN single point, with a search for lower electronic states, in the DFT code (128 atoms): 44 s on one H200.", "r²SCAN single point, with a search for lower electronic states, in the DFT code, 2 runs (128 to 176 atoms): 759 to 1,567 s each on 16 vCPUs (AMD EPYC).", "PBEsol stresses of the perfect crystal, for its lattice, in the DFT code (2 atoms): 7 s on 16 vCPUs (AMD EPYC).", "PBEsol single point, with a search for lower electronic states, in the DFT code (128 atoms): 395 s on 16 vCPUs (Intel Xeon).", "PBEsol single point, with a search for lower electronic states, in the DFT code (128 atoms): 30 s on one H200.", "RPBE stresses of the perfect crystal, for its lattice, in the DFT code (2 atoms): 10 s on 16 vCPUs (AMD EPYC).", "RPBE single point, with a search for lower electronic states, in the DFT code (128 atoms): 501 s on 16 vCPUs (Intel Xeon).", "RPBE single point, with a search for lower electronic states, in the DFT code (128 atoms): 25 s on one H200.", "r²SCAN relaxation, in which at least one calculation stopped for want of memory, 6 runs: 834 to 2,610 s each on 8 vCPUs (AMD EPYC, Intel Xeon).", "r²SCAN relaxation, 5 runs (176 atoms): 442 to 997 s each on 16 vCPUs (AMD EPYC, Intel Xeon).", "r²SCAN relaxation, 6 runs (176 atoms): 18 to 90 s each on one H100.", "r²SCAN single point, with a search for lower electronic states, in the DFT code, 8 runs (176 atoms): 66 to 322 s each on one H100.", "PBEsol single point, with a search for lower electronic states, in the DFT code, 5 runs (176 atoms): 36 to 147 s each on one H100.", "RPBE single point, with a search for lower electronic states, in the DFT code, 5 runs (176 atoms): 36 to 109 s each on one H100."]}